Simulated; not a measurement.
{"material": "amorphous SiO₂/largely crystalline HfO₂ with an oxide layer of 75% Ba and 25% Gd", "family": "dipole layers between amorphous silica and largely crystalline hafnia", "design": {"dopant": "Gd", "codopant": "Ba", "share": 75}, "added_cations_1e14_per_cm2": {"Ba": 5.44, "Gd": 1.81}, "method": "Learned potentials made this structure. NEP89 quenched the two films, and PET-MAD relaxed them, and then, with every mass set to 25 u, melted the middle of the stack at 5000 K, held it at 3200 K for 4.5 ps, cooled it to 1400 K in 9 ps and then to 100 K, and relaxed it. r²SCAN in VASP at 420 eV (PAW, Γ point, dipole correction) then relaxed it for up to 12 steps, towards 0.12 eV/Å. Atoms tagged 0 stayed where the potentials put them, and those tagged 2 moved as one body. A threshold shift is the vacuum step of a blank, which is the same stack with a layer of HfO₂, less this stack's. The learned potential is poor for open 4f shells, so it melted Y in place of Gd, and only the DFT relaxation tells the two apart. There Gd is trivalent, with its 4f electrons held in the core, so their levels are left out of the gap. Our DFT code has no PAW file of Eu, Gd or Yb with 4f in the core, so VASP calculated these cells. The undoped ones are our DFT code's.", "check_against_measurements": "This method missed its check: for six elements, differences between mean shifts were 0.32 V off, where 0.25 was allowed and predicting no change gives 0.44. That supports a large change's direction, and not its size. The other quantities are unchecked. No measured shift was compared for Ba. Measured with Gd alone, in other stacks: about −0.35 V from a cap of unknown dose, though +0.11 V without the gate's silicon overlayer (Caraveo-Frescas et al., Applied Physics Letters, 2012).", "limits": "There is no silicon channel, gate metal or fixed charge, and the layer was put at the interface by hand. The potentials have no explicit long-range electrostatics. PET-MAD's energies favour large dipoles more than r²SCAN's do, so it probably exaggerates differences between layers. The slab's free faces can set its gap. The melt's height is fixed by an assumed volume for each oxide, which the added thickness mostly repeats.", "note": "This is one small glass. Its step scatters from glass to glass by 0.6 to 1.2 V, depending on the layer, so only the mean of many is a prediction. A state's shares are of its weight inside VASP's PAW spheres, and another division would give other shares.", "zero_of_the_shifts": "The blank only adds HfO₂ to HfO₂, which should shift nothing, yet its vacuum step lies 0.26 ± 0.05 V from that of the stack with no layer, for an unknown cause. So the zero of these shifts is unsure by about that much, and those from the blank were mostly more negative than the measured ones.", "threshold_shift_of_all_cells_V": {"mean": -1.005, "standard_error": 0.079, "cells": 126, "mean_from_the_stack_with_no_layer": -0.74}, "r2SCAN": {"vacuum_step_hafnia_less_silica_eV": -0.115, "slab_gap_eV": 3.384, "highest_filled_state_shares": {"Si": 0.0, "O": 0.94, "Hf": 0.06, "Ba": 0.0, "Gd": 0.0}, "lowest_empty_state_shares": {"Si": 0.09, "O": 0.39, "Hf": 0.12, "Ba": 0.26, "Gd": 0.15}, "threshold_shift_V": -1.68, "largest_force_left_eV_per_angstrom": 0.798, "dopants": {"Ba": {"effective_coordination_number": 5.89, "oxygen_bond_angstrom": 2.711, "share_of_its_oxygens_on_Si": 0.71, "share_of_its_oxygens_on_Hf": 0.43}, "Gd": {"effective_coordination_number": 5.24, "oxygen_bond_angstrom": 2.258, "share_of_its_oxygens_on_Si": 0.45, "share_of_its_oxygens_on_Hf": 0.73}}, "Si_O_Si_bridges": 41, "oxygens_on_one_Si": 14, "O_O_bonds": 0}, "structure_from_the_learned_potentials": {"cell_angstrom": [10.5, 10.5, 30.0], "elements": "Si O O Si O O Si O O O O O O O O O O O Si Si O Si O O O O Si Si O O Si O O Si Si O Si O Si Si O O O O Si Si O O O O O O O Si Si O O O Si Si Si O O Si O O O Si O O O Si O O O O Hf O O O O Hf O O O O Hf O O O O O O Hf O Hf O O Hf O O O O Hf Hf Hf Hf Hf O Hf Hf Hf Hf O Hf Hf Hf O Hf O O O O Hf O Hf O O O O O O O O O O Hf O O Hf O Hf O O Ba O O Ba Gd Ba O O O Ba O Ba Gd O Ba O O", "tags": "00100110100011011001000010011011101100100111100001101101110010010111010111121121111211222212122221221222112121112122112211122111221212221122211211111111111111111", "positions_angstrom": [[9.808, 4.388, 6.294], [6.827, 3.411, 8.087], [0.948, 4.982, 12.704], [0.954, 9.727, 6.741], [6.502, 7.398, 5.745], [4.963, 6.782, 10.155], [2.959, 4.465, 9.451], [2.878, 5.903, 8.65], [8.355, 7.855, 10.043], [0.759, 0.532, 5.755], [5.803, 4.938, 6.297], [9.678, 7.114, 7.749], [2.802, 1.323, 15.745], [4.114, 0.802, 11.947], [9.866, 4.404, 7.908], [3.174, 8.417, 9.538], [8.676, 1.863, 12.296], [4.779, 7.23, 7.582], [6.358, 0.833, 6.729], [9.095, 2.491, 13.831], [8.28, 4.0, 5.899], [10.03, 7.358, 6.186], [0.396, 3.266, 5.801], [7.738, 0.859, 7.628], [6.059, 4.543, 10.562], [0.888, 8.255, 6.06], [6.811, 3.658, 6.491], [0.514, 6.134, 11.615], [1.852, 9.952, 11.192], [4.859, 0.7, 7.445], [10.454, 4.179, 9.376], [3.899, 8.49, 12.094], [5.172, 5.692, 12.748], [3.263, 0.778, 7.879], [5.916, 3.419, 9.428], [3.405, 4.843, 10.993], [3.914, 7.117, 8.925], [10.159, 9.804, 7.763], [6.977, 2.331, 16.155], [6.037, 6.415, 6.94], [4.265, 3.652, 8.906], [0.206, 5.774, 15.158], [6.795, 2.179, 10.259], [1.529, 3.735, 9.292], [4.919, 5.518, 11.215], [0.844, 1.93, 6.606], [7.196, 6.24, 8.099], [6.655, 10.052, 5.748], [10.175, 5.834, 5.619], [1.796, 2.062, 11.526], [0.018, 5.577, 10.205], [2.39, 1.992, 7.169], [9.775, 6.612, 12.621], [2.746, 0.897, 11.081], [7.415, 8.677, 6.142], [10.471, 2.025, 14.511], [9.371, 3.259, 10.171], [3.307, 0.868, 9.488], [9.21, 0.554, 8.275], [8.287, 7.394, 8.517], [8.411, 2.08, 10.691], [6.299, 2.237, 5.884], [8.869, 8.301, 5.498], [2.647, 8.529, 11.139], [10.222, 1.77, 7.806], [7.886, 6.699, 14.799], [9.078, 4.152, 13.702], [7.343, 8.238, 14.961], [7.6, 8.695, 7.785], [8.927, 0.67, 9.912], [2.43, 9.941, 7.409], [10.135, 5.404, 13.745], [2.454, 5.383, 20.835], [10.199, 0.311, 18.33], [6.159, 5.792, 20.832], [6.224, 9.018, 24.491], [7.901, 2.483, 19.595], [7.596, 7.862, 18.942], [2.726, 9.021, 24.493], [3.766, 5.661, 18.593], [9.616, 7.872, 20.353], [0.903, 1.067, 20.065], [8.052, 4.615, 19.243], [4.471, 6.615, 22.488], [4.712, 0.426, 19.299], [2.244, 0.652, 18.344], [4.469, 2.617, 24.065], [9.722, 6.579, 24.45], [0.973, 9.34, 22.679], [2.723, 3.766, 24.502], [9.946, 2.604, 20.178], [6.22, 1.324, 24.435], [2.87, 7.94, 20.811], [2.723, 10.455, 22.959], [0.965, 1.369, 22.48], [6.225, 10.456, 22.963], [4.469, 1.365, 22.479], [0.71, 5.879, 18.746], [9.724, 10.459, 22.965], [9.724, 9.023, 24.497], [9.936, 5.367, 20.897], [4.474, 9.338, 22.674], [7.973, 1.368, 22.483], [4.474, 7.871, 24.069], [4.043, 0.959, 17.288], [8.952, 9.599, 19.326], [0.97, 2.617, 24.07], [4.26, 2.021, 20.315], [6.218, 3.766, 24.492], [0.987, 7.126, 20.339], [8.095, 6.315, 20.305], [0.84, 4.112, 19.768], [7.976, 7.872, 24.07], [4.913, 8.063, 19.312], [6.221, 5.206, 22.968], [2.722, 5.207, 22.975], [4.258, 6.474, 20.382], [1.475, 7.406, 11.398], [0.974, 7.873, 24.074], [9.721, 1.327, 24.44], [1.549, 8.43, 18.759], [2.639, 0.143, 20.849], [6.412, 3.867, 15.99], [9.723, 5.209, 22.976], [7.976, 6.617, 22.487], [4.833, 4.553, 17.421], [9.986, 10.385, 20.87], [6.085, 2.762, 20.385], [7.974, 4.091, 22.682], [7.977, 9.34, 22.677], [4.31, 2.778, 18.239], [2.723, 6.578, 24.446], [4.271, 9.382, 17.209], [2.719, 1.324, 24.43], [0.972, 4.093, 22.687], [6.226, 6.576, 24.44], [6.038, 8.127, 17.554], [0.729, 3.292, 17.9], [4.468, 4.088, 22.677], [7.971, 2.62, 24.069], [9.72, 3.768, 24.502], [3.247, 9.34, 19.348], [3.908, 4.998, 15.773], [0.969, 6.62, 22.492], [2.054, 6.723, 16.789], [5.683, 7.936, 15.221], [7.621, 0.464, 19.628], [4.64, 10.048, 14.179], [5.853, 5.759, 14.765], [2.566, 3.086, 13.615], [7.509, 9.181, 13.661], [5.757, 1.274, 16.158], [7.862, 2.061, 14.796], [8.846, 5.139, 16.92], [6.103, 6.185, 17.196], [9.453, 9.186, 11.958], [0.772, 1.519, 16.778], [2.268, 2.712, 20.282], [5.729, 9.624, 10.48], [7.65, 8.858, 16.453], [7.878, 2.394, 17.512]]}, "structure_after_r2SCAN": {"cell_angstrom": [10.5, 10.5, 30.0], "elements": "Si O O Si O O Si O O O O O O O O O O O Si Si O Si O O O O Si Si O O Si O O Si Si O Si O Si Si O O O O Si Si O O O O O O O Si Si O O O Si Si Si O O Si O O O Si O O O Si O O O O Hf O O O O Hf O O O O Hf O O O O O O Hf O Hf O O Hf O O O O Hf Hf Hf Hf Hf O Hf Hf Hf Hf O Hf Hf Hf O Hf O O O O Hf O Hf O O O O O O O O O O Hf O O Hf O Hf O O Ba O O Ba Gd Ba O O O Ba O Ba Gd O Ba O O", "tags": "00100110100011011001000010011011101100100111100001101101110010010111010111121121111211222212122221221222112121112122112211122111221212221122211211111111111111111", "positions_angstrom": [[9.808, 4.388, 6.294], [6.827, 3.411, 8.087], [0.615, 5.005, 12.408], [0.954, 9.727, 6.741], [6.502, 7.398, 5.745], [5.019, 6.729, 10.075], [2.956, 4.474, 9.482], [2.878, 5.903, 8.65], [8.368, 7.823, 10.063], [0.759, 0.532, 5.755], [5.803, 4.938, 6.297], [9.678, 7.114, 7.749], [2.389, 1.322, 15.455], [4.638, 0.046, 11.552], [9.866, 4.404, 7.908], [3.129, 8.336, 9.614], [8.492, 1.805, 12.192], [4.779, 7.23, 7.582], [6.358, 0.833, 6.729], [8.774, 2.536, 13.667], [8.28, 4.0, 5.899], [10.03, 7.358, 6.186], [0.396, 3.266, 5.801], [7.738, 0.859, 7.628], [6.065, 4.465, 10.575], [0.888, 8.255, 6.06], [6.811, 3.658, 6.491], [0.182, 6.278, 11.445], [2.032, 9.967, 11.315], [4.859, 0.7, 7.445], [10.39, 4.199, 9.39], [3.544, 7.998, 12.344], [5.446, 5.99, 12.555], [3.263, 0.778, 7.879], [5.889, 3.377, 9.403], [3.445, 4.872, 11.017], [3.914, 7.117, 8.925], [10.159, 9.804, 7.763], [6.59, 2.34, 15.949], [6.037, 6.415, 6.94], [4.265, 3.652, 8.906], [0.091, 5.505, 14.92], [6.736, 2.144, 10.172], [1.484, 3.793, 9.443], [4.964, 5.499, 11.154], [0.844, 1.93, 6.606], [7.196, 6.24, 8.099], [6.655, 10.052, 5.748], [10.175, 5.834, 5.619], [2.683, 1.934, 11.898], [-0.238, 5.669, 10.046], [2.39, 1.992, 7.169], [9.514, 6.708, 12.554], [3.223, 0.7, 11.076], [7.415, 8.677, 6.142], [10.18, 2.095, 14.279], [9.341, 3.231, 10.171], [3.219, 0.958, 9.455], [9.21, 0.554, 8.275], [8.287, 7.394, 8.517], [8.31, 2.057, 10.593], [6.299, 2.237, 5.884], [8.869, 8.301, 5.498], [2.568, 8.422, 11.172], [10.222, 1.77, 7.806], [7.845, 6.762, 15.0], [8.73, 4.19, 13.457], [7.434, 8.363, 15.038], [7.6, 8.695, 7.785], [8.946, 0.668, 9.895], [2.43, 9.941, 7.409], [9.864, 5.378, 13.526], [1.844, 5.332, 20.428], [9.684, 0.245, 17.975], [5.497, 5.742, 20.405], [5.579, 8.943, 24.043], [7.319, 2.406, 19.404], [6.786, 7.954, 18.859], [2.081, 8.946, 24.045], [3.238, 5.516, 18.259], [9.026, 7.772, 19.734], [0.259, 1.007, 19.69], [7.331, 4.582, 18.858], [3.826, 6.54, 22.04], [4.133, 0.371, 18.994], [1.761, 0.588, 17.967], [3.824, 2.542, 23.616], [9.078, 6.504, 24.001], [0.328, 9.265, 22.231], [2.078, 3.691, 24.054], [9.364, 2.579, 19.87], [5.575, 1.25, 23.987], [2.216, 7.892, 20.411], [2.078, 10.38, 22.511], [0.32, 1.295, 22.032], [5.58, 10.381, 22.514], [3.824, 1.29, 22.031], [0.246, 5.757, 18.35], [9.079, 10.384, 22.517], [9.079, 8.948, 24.049], [9.313, 5.324, 20.445], [3.829, 9.263, 22.225], [7.328, 1.294, 22.035], [3.83, 7.796, 23.621], [3.604, 0.98, 17.017], [8.319, 9.546, 18.833], [0.325, 2.542, 23.621], [3.673, 1.99, 19.986], [5.573, 3.691, 24.044], [0.373, 7.068, 19.898], [7.434, 6.285, 19.907], [0.32, 4.05, 19.507], [7.331, 7.797, 23.622], [4.188, 8.008, 18.834], [5.576, 5.131, 22.52], [2.076, 5.132, 22.527], [3.627, 6.454, 19.982], [1.142, 7.553, 11.238], [0.328, 7.799, 23.626], [9.076, 1.252, 23.992], [0.987, 8.358, 18.302], [1.966, 0.067, 20.446], [6.128, 3.922, 15.813], [9.078, 5.134, 22.528], [7.331, 6.543, 22.039], [4.513, 4.548, 17.197], [9.342, 10.305, 20.431], [5.488, 2.721, 20.119], [7.329, 4.017, 22.234], [7.332, 9.265, 22.229], [3.852, 2.78, 17.927], [2.078, 6.504, 23.998], [3.84, 9.434, 16.744], [2.074, 1.249, 23.982], [0.327, 4.018, 22.239], [5.581, 6.501, 23.992], [5.541, 8.282, 17.296], [0.196, 3.154, 17.645], [3.823, 4.014, 22.229], [7.326, 2.545, 23.621], [9.075, 3.694, 24.054], [2.608, 9.322, 18.978], [3.685, 4.995, 15.49], [0.324, 6.545, 22.044], [1.75, 6.739, 16.494], [5.74, 8.229, 14.93], [7.027, 0.44, 19.21], [3.985, 10.086, 14.049], [5.773, 5.894, 14.682], [2.224, 3.403, 13.812], [8.001, 9.171, 13.754], [5.31, 1.345, 15.844], [7.558, 2.108, 14.639], [8.741, 4.824, 16.751], [5.509, 6.369, 16.929], [9.751, 9.519, 11.936], [0.278, 1.397, 16.464], [1.708, 2.64, 19.946], [6.227, 8.534, 11.638], [7.525, 8.976, 16.58], [7.438, 2.321, 17.32]]}, "run_times": ["melt and quench of 2 cells with the learned potential PET-MAD, 64 runs (161 atoms): 1,948 to 7,378 s each on 4 vCPUs (AMD EPYC, Intel Xeon).", "r²SCAN relaxation in VASP, 126 runs (161 atoms): 1,208 to 7,001 s each on 16 vCPUs (AMD EPYC, Intel Xeon).", "HSE06 single point in VASP, 4 runs (161 atoms): 1,937 to 2,268 s each on 16 vCPUs (AMD EPYC)."]}